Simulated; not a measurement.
{"formula": "Fe3Zn", "space_group": "Pm-3m", "property": "relaxed structure and formation energy", "method": {"name": "r²SCAN", "program": "dft", "known_error": "On magnetic metals in our tests, it missed measured formation enthalpies by 0.08 eV per atom and volumes by 2% on average. Its competing phases and elements may have used any of our builds. Put on one zero, their energies agreed within 0.13 meV per atom in nine of ten, but about one magnetic run in fifty ended in another state."}, "notes": ["A learned potential took the relaxation's first steps, and DFT finished it. No distortion of lower symmetry was looked for, except any that an order of spins or orbitals brings, so the crystal may be unstable against one.", "The hull is built from a list of measured and predicted phases of these elements, in the same method. Most of those were relaxed by a learned potential and then loosely by DFT, which in a few left the potential's cell as it was.", "In our tests the cohesive energies of 22 transition metals missed by 0.4 eV per atom on average, and a compound carries its elements' errors in proportion.", "The states at the Fermi level are averaged over about 0.1 eV.", "The formation energy is relative to ferromagnetic bcc Fe and hcp Zn.", "r²SCAN puts the magnetic metals Cr, Fe and Co too low in energy beside many of their compounds, so one that has been made can seem unstable, most of all where that element is among its competing phases. In our tests, the formation energies of CoSb, Co₂P, Zr₂Co, HfCo₂, FeGe, FeSi and Cr₃Si lay about 0.1 to 0.2 eV per atom above measured ones, but those of Pt's alloys with Cr or Fe (CrPt₃, FePt, FePt₃ and Fe₃Pt) lay about as far below.", "r²SCAN can give a metal moments that are too large, or that the real one lacks, and can choose the wrong order."], "structure": {"cell": {"a": 3.643}, "sites": [["Fe", "3c", 0, 0.5, 0.5], ["Zn", "1a", 0, 0, 0]], "relaxed_in": "r²SCAN", "before_relaxation": {"source": "a calculated one from the Alexandria database", "space_group": "Pm-3m", "cell": {"a": 3.65}, "sites": [["Fe", "3c", 0, 0.5, 0.5], ["Zn", "1a", 0, 0, 0]]}}, "values": {"formation_energy_eV_per_atom": 0.014, "energy_above_hull_meV_per_atom": 25, "cohesive_energy_eV_per_atom": 3.85, "band_gap_eV": 0.0, "states_at_fermi_level_per_eV_per_atom": 0.67, "unenhanced_sommerfeld_coefficient_mJ_per_K2_per_mol_of_atoms": 1.58, "density_g_per_cm3": 8.0, "volume_Å3_per_atom": 12.09, "magnetic_order": "ferromagnetic", "kind_of_order_is_decided_in_this_method": true, "net_moment_μB_per_formula_unit": 7.79, "dimensions_of_bonding": 3, "is_polar": false, "nearest_neighbours_Å": {"Fe–Fe": 2.58, "Fe–Zn": 2.58}, "neighbours": {"Fe": "8 Fe at 2.58 Å and 4 Zn at 2.58 Å [cuboctahedron]", "Zn": "12 Fe at 2.58 Å [cuboctahedron]"}, "shortest_distances_of_other_pairs_Å": {"Zn–Zn": 3.64}, "lowest_mixture_of_other_formulas": [{"formula": "Fe", "share_of_atoms": 0.639}, {"formula": "Fe4Zn9", "space_group": "I-43m", "share_of_atoms": 0.361, "formation_energy_eV_per_atom": -0.031, "structure_is_from": "the Materials Project"}], "energy_above_that_mixture_meV_per_atom": 25}, "notes_on_the_results": {"notes": ["Another structure of this formula, one from the Materials Project in space group Cmmm, lies 15 meV per atom below the crystal. That structure has a formation energy of −0.001 eV per atom and 12.2 Å³ per atom, and is listed with 4 atoms in its primitive cell. On its own mesh of k-points, that structure's gap is zero in r²SCAN.", "The relaxed crystal is itself among the listed phases, one built by analogy."]}, "run_times": {"relaxation_and_ground_state": ["r²SCAN single point, 9 runs: from 3 s (4 atoms, 256 k-points, spin-polarised) to 14 s (8 atoms, 968 k-points, spin-polarised) on 4 vCPUs (AMD EPYC), summing to 68 s.", "r²SCAN single point (16 atoms, 256 k-points, spin-polarised, light settings): 8 s on 16 vCPUs (AMD EPYC).", "r²SCAN relaxation (4 atoms, 864 k-points, spin-polarised, 5 steps): 8 s on 4 vCPUs (AMD EPYC).", "r²SCAN relaxation, 3 runs (spin-polarised): from 8 s (8 atoms, 7×7×7 k-mesh, 8 steps) to 12 s (8 atoms, 384 k-points, 6 steps) on 16 vCPUs (AMD EPYC), summing to 29 s.", "r²SCAN single point (4 atoms, 11×11×11 k-mesh, spin-polarised, light settings): 10 s on 4 vCPUs (AMD EPYC).", "r²SCAN single point with band energies (4 atoms, 4,394 k-points, bands at 176 k-points, spin-polarised): 10 s on 4 vCPUs (AMD EPYC).", "Together these used 16 vCPU-minutes."]}}